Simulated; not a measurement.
{"formula": "Rb3InS3", "space_group": "C2/m", "property": "spin–orbit splittings at the band edges", "method": {"name": "r²SCAN with spin–orbit coupling", "program": "dft", "known_error": "In our tests on 11 semiconductors with no atom heavier than tellurium, r²SCAN's split-off energies were typically 5% under the measured ones (in Carrier and Wei, arXiv:cond-mat/0403409), while its gaps are usually too narrow, and its spin splittings have had only one test against measurement (Sakano et al., arXiv:1205.3005)."}, "notes": ["The bands, and so the gap, were made self-consistent with spin–orbit coupling, with no atom moved.", "The crystal has an inversion, which with time reversal keeps every level twofold, so no band's spins are split.", "Coordinates of k are in the reciprocal axes of the conventional cell.", "The remaining notes are on the crystal's structure and ground state.", "The gap in r²SCAN+rVV10 is typically 20 to 30% too narrow, by our tests."], "values": {"r²SCAN_gap_without_the_coupling_eV": 2.85, "r²SCAN_gap_with_the_coupling_eV": 2.85, "valence_top_at": "zone-boundary point k = (0, 1, 0)", "conduction_bottom_at": "Γ", "valence_spin_splitting_meV": 0, "valence_spin_splitting_coefficient_α_eV_Å": 0, "conduction_spin_splitting_meV": 0, "conduction_spin_splitting_coefficient_α_eV_Å": 0}, "structure": {"cell": {"a": 8.958, "b": 13.479, "c": 7.861, "beta": 101.36}, "sites": [["Rb", "4g", 0, 0.1768, 0], ["Rb", "4h", 0, 0.2465, 0.5], ["Rb", "4i", 0.3887, 0, 0.1458], ["In", "4i", 0.176, 0, 0.6486], ["S", "4i", 0.1013, 0, 0.3213], ["S", "8j", 0.199, 0.351, 0.2228]], "relaxed_in": "r²SCAN+rVV10", "starting_structure": "a calculated one from the Materials Project"}, "ground_state": {"method": "r²SCAN+rVV10", "program": "dft", "energy_above_hull_meV_per_atom": 0, "magnetic_order": "none"}, "notes_on_the_results": {"notes": ["Without the coupling, neither edge is a threefold level that lies clear of the other bands, so no split-off energy is given."]}, "run_times": {"this_property": ["r²SCAN single point (14 atoms, 3×3×3 k-mesh): 7 s on 4 vCPUs (AMD EPYC).", "r²SCAN single point (14 atoms, 96 k-points): 10 s on 16 vCPUs (AMD EPYC).", "r²SCAN single point with band energies (14 atoms, 3×3×3 k-mesh, bands at 68 k-points): 13 s on 16 vCPUs (AMD EPYC).", "r²SCAN single point with band energies (14 atoms, 3×3×3 k-mesh, bands at 21 k-points): 20 s on 4 vCPUs (AMD EPYC).", "r²SCAN+SOC single point with band energies (14 atoms, 3×3×3 k-mesh, with a search for the band edges over many further k-points): 15 s on 16 vCPUs (AMD EPYC).", "Together these used 12 vCPU-minutes."]}}